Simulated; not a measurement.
{"material": "amorphous Ga₄₀Sn₄₀In₂₀ oxide", "family": "amorphous oxide semiconductors", "design": {"base": "In", "second": "Ga", "second_percent": 40, "third": "Sn", "third_percent": 40, "fourth": null, "fourth_percent": 0}, "nominal_atomic_percent": {"Ga": 14.81, "In": 7.41, "O": 62.96, "Sn": 14.81}, "method": "One cell of this glass, which learned potentials quenched from the melt and DFT then relaxed. One cell's values scatter about the glass's. Springs kept the hot anions from pairing. So fast a quench leaves more disorder than a real glass has, and the composition may really crystallise or unmix. VASP then calculated the cells in r²SCAN+rVV10 at one k-point, without spin. A cell counts as relaxed if no force is over 0.15 eV/Å. A learned potential proposes how the ions follow a strain or a field, and directions in which it slides are pinned. That can leave one cell's modulus a fifth too high. The moduli are Voigt's averages, an upper bound. Neighbours are counted within 1.32 times the cation's usual distance to its three nearest anions, and their means are over the cations. The mean bond length averages each kind of bond's median. The formation energy is from the elements' crystals and molecules, whose runs had their own cutoff and k-meshes, with no correction. The electrons' responses are plain r²SCAN's. ε∞ is from our DFT code, by perturbation theory on a 3×3×3 mesh, with the cells as VASP had relaxed them. The ions' part of κ is VASP's, with Born charges from a finite field at one k-point. The spectrum is VASP's, of independent electrons on a 3×3×3 mesh, with the empty bands raised by HSE06's shift. Tauc's line is fitted where α is 30,000 to 200,000 per cm, and no gap is given where it ends well below the cells' lowest transitions. The index is at 633 nm, from our DFT code's ε∞, with that spectrum's dispersion.", "check_against_measurements": {"summary": "Against measurements on dense films and bulk glasses of oxides and oxynitrides, this method's mean error, and its root-mean-square error in a change, were: density 1% low and 5% (45 cases); Young's modulus 18% low and 21% (29 cases); index 1% high and 3% (34 cases); dielectric constant κ 3% low and 37% (76 cases); Tauc gap 13% low and 23% (31 cases, and 1 with no value). Over amorphous materials of all sorts, they were 1% high and 2% for 50 bond lengths, and 1% high and 13% for 53 coordination numbers. No formation energy or thermal conductivity was compared. Those cases had ε∞ from VASP's finite field at one k-point, so the index and κ with our DFT code's ε∞ haven't been compared with measurements.", "properties": {"density": {"bar": "met", "least_change_taken_as_resolved": "12%"}, "Young's modulus": {"bar": "missed, with an error in a change of 21% (23% among films), against a bar of 11% and 64% for predicting no change", "least_change_taken_as_resolved": "26%"}, "refractive index": {"bar": "missed, with an error in a change of 4.1% among films, against a bar of 3.5% and 19% for predicting no change", "least_change_taken_as_resolved": "7%"}, "dielectric constant κ": {"bar": "missed, with an error in a change of 37% (45% among films), against a bar of 15% and 90% for predicting no change", "least_change_taken_as_resolved": "57%"}, "mean bond length": {"bar": "missed, with an error in a change of 2.7% among films, against a bar of 2% and 22% for predicting no change", "least_change_taken_as_resolved": "4%"}, "mean coordination number": {"bar": "missed, with an error in a change of 13% (15% among films), against a bar of 10% and 69% for predicting no change", "least_change_taken_as_resolved": "17%"}}}, "atoms_in_the_cell": {"Ga": 15, "In": 7, "O": 63, "Sn": 15}, "density_g_per_cm3": 6.2, "youngs_modulus_gpa": 124.685, "mean_coordination": 5.378, "mean_bond_length_angstrom": 2.026, "formation_energy_ev_per_atom": -1.846, "static_dielectric_constant": 12.992, "refractive_index": 2.073, "bulk_modulus_gpa": 120.568, "shear_modulus_gpa": 46.957, "electronic_dielectric_constant": 4.107, "hse06_gap_between_levels_at_gamma_ev": 2.56, "failures": [], "structure_from_the_learned_potential": {"cubic_cell_side_angstrom": 10.774, "positions_angstrom": {"Ga": [[1.57, 7.766, 3.828], [4.703, 7.108, 0.462], [1.875, 4.886, 5.201], [1.813, 1.011, 7.539], [2.798, 9.2, 1.508], [9.099, 5.664, 7.968], [6.22, 5.527, 7.651], [10.439, 2.306, 5.852], [4.082, 3.07, 3.697], [4.883, 1.301, 1.181], [7.385, 2.49, 7.188], [5.033, 0.041, 6.566], [1.573, 6.997, 0.055], [7.367, 6.429, 10.688], [4.679, 9.029, 3.619]], "In": [[10.216, 9.469, 10.195], [9.628, 5.601, 4.683], [7.627, 8.573, 4.671], [6.942, 9.157, 1.348], [3.7, 9.358, 9.007], [9.818, 0.368, 2.733], [6.916, 1.926, 4.28]], "O": [[3.754, 5.399, 0.178], [3.916, 2.328, 10.769], [0.068, 4.068, 5.294], [2.646, 3.058, 2.334], [8.233, 9.939, 9.378], [0.817, 2.634, 7.576], [6.033, 6.084, 1.341], [8.339, 1.856, 8.654], [8.225, 7.493, 1.338], [3.183, 8.104, 10.525], [10.212, 4.464, 8.816], [9.742, 4.322, 2.636], [5.482, 9.958, 8.189], [9.124, 2.314, 0.289], [0.306, 0.524, 6.522], [0.036, 0.653, 9.652], [1.234, 2.955, 10.151], [8.593, 5.096, 0.451], [6.145, 8.013, 10.249], [1.399, 4.963, 3.418], [3.05, 8.044, 7.489], [8.179, 1.707, 2.688], [6.534, 0.963, 6.164], [5.361, 7.319, 4.306], [0.503, 1.539, 1.644], [0.08, 1.674, 4.144], [2.506, 0.239, 9.055], [8.229, 6.954, 8.997], [3.438, 3.808, 8.506], [10.564, 7.075, 3.348], [0.859, 8.41, 5.551], [9.362, 9.824, 4.361], [7.826, 6.521, 4.26], [1.473, 6.376, 9.111], [4.618, 9.352, 5.517], [7.757, 4.655, 7.184], [8.829, 10.332, 1.03], [10.015, 6.531, 6.632], [6.053, 5.377, 9.499], [6.513, 2.797, 0.349], [5.426, 3.165, 5.107], [4.716, 5.328, 6.581], [0.939, 5.314, 0.817], [5.097, 1.682, 2.969], [1.788, 5.393, 6.943], [0.065, 8.858, 8.087], [7.062, 4.028, 3.208], [6.139, 0.125, 0.409], [5.779, 2.996, 8.047], [6.043, 7.363, 7.219], [4.769, 8.552, 1.757], [1.17, 9.827, 0.712], [2.754, 9.23, 3.414], [3.568, 1.226, 6.783], [10.605, 7.573, 0.144], [2.689, 6.67, 4.912], [3.405, 0.143, 1.042], [8.199, 9.023, 6.64], [8.597, 2.413, 5.8], [6.485, 9.701, 3.389], [2.307, 7.203, 1.923], [4.318, 4.886, 3.16], [2.858, 3.328, 5.207]], "Sn": [[1.778, 1.008, 0.125], [1.12, 7.297, 7.292], [10.143, 9.578, 6.253], [4.973, 3.762, 9.977], [4.242, 3.247, 6.711], [7.107, 8.631, 8.394], [9.946, 6.272, 1.539], [10.164, 2.506, 9.341], [0.657, 3.107, 2.909], [4.282, 7.297, 6.071], [1.544, 4.398, 8.708], [6.14, 5.753, 3.302], [2.72, 5.108, 1.897], [7.789, 0.908, 10.439], [8.082, 3.465, 1.588]]}}, "structure_relaxed_by_dft": {"cubic_cell_side_angstrom": 10.75, "positions_angstrom": {"Ga": [[1.569, 7.741, 3.809], [4.682, 7.1, 0.461], [1.88, 4.875, 5.186], [1.802, 1.001, 7.539], [2.782, 9.19, 1.512], [9.08, 5.659, 7.946], [6.205, 5.508, 7.623], [10.427, 2.277, 5.842], [4.075, 3.044, 3.694], [4.884, 1.303, 1.169], [7.371, 2.502, 7.152], [5.025, 0.048, 6.557], [1.564, 6.993, 0.065], [7.342, 6.407, 10.662], [4.665, 9.03, 3.616]], "In": [[10.193, 9.455, 10.166], [9.596, 5.577, 4.676], [7.61, 8.555, 4.65], [6.925, 9.144, 1.354], [3.711, 9.348, 9.004], [9.826, 0.348, 2.703], [6.909, 1.892, 4.262]], "O": [[3.739, 5.383, 0.161], [3.885, 2.34, 0.006], [0.076, 4.036, 5.243], [2.635, 3.031, 2.338], [8.223, 9.926, 9.331], [0.817, 2.637, 7.555], [6.007, 6.053, 1.334], [8.323, 1.861, 8.618], [8.191, 7.463, 1.359], [3.157, 8.107, 10.515], [10.186, 4.465, 8.807], [9.715, 4.312, 2.635], [5.484, 9.95, 8.181], [9.095, 2.311, 0.273], [0.293, 0.51, 6.527], [0.047, 0.657, 9.614], [1.232, 2.961, 10.136], [8.572, 5.074, 0.442], [6.119, 7.998, 10.214], [1.4, 4.97, 3.399], [3.054, 8.035, 7.484], [8.181, 1.691, 2.674], [6.537, 0.954, 6.154], [5.342, 7.306, 4.286], [0.484, 1.577, 1.625], [0.122, 1.624, 4.141], [2.515, 0.25, 9.058], [8.21, 6.947, 8.978], [3.425, 3.804, 8.489], [10.533, 7.057, 3.341], [0.865, 8.396, 5.535], [9.346, 9.792, 4.341], [7.798, 6.499, 4.264], [1.476, 6.378, 9.092], [4.6, 9.334, 5.514], [7.747, 4.635, 7.14], [8.8, 10.303, 1.013], [10.0, 6.519, 6.603], [6.048, 5.358, 9.474], [6.482, 2.783, 0.355], [5.428, 3.149, 5.108], [4.69, 5.314, 6.56], [0.934, 5.295, 0.806], [5.094, 1.652, 2.969], [1.77, 5.374, 6.932], [0.074, 8.836, 8.076], [7.041, 4.006, 3.199], [6.117, 0.114, 0.382], [5.761, 2.989, 8.038], [6.034, 7.345, 7.195], [4.766, 8.537, 1.757], [1.135, 9.83, 0.76], [2.743, 9.225, 3.416], [3.553, 1.218, 6.767], [10.569, 7.568, 0.158], [2.688, 6.656, 4.911], [3.398, 0.146, 1.039], [8.178, 8.997, 6.623], [8.585, 2.413, 5.756], [6.47, 9.715, 3.393], [2.308, 7.18, 1.935], [4.304, 4.866, 3.155], [2.844, 3.301, 5.193]], "Sn": [[1.78, 1.034, 0.14], [1.134, 7.287, 7.272], [10.116, 9.542, 6.238], [4.961, 3.747, 9.943], [4.222, 3.236, 6.697], [7.089, 8.616, 8.37], [9.915, 6.25, 1.536], [10.142, 2.507, 9.314], [0.649, 3.101, 2.941], [4.278, 7.287, 6.057], [1.54, 4.405, 8.708], [6.123, 5.732, 3.296], [2.715, 5.075, 1.88], [7.774, 0.901, 10.398], [8.067, 3.449, 1.586]]}}, "run_times": ["melt and quench on the learned potential PET-MAD-S 1.6 (100 atoms): 6,092 s on 4 vCPUs (Intel Xeon).", "r²SCAN response to a field in our DFT code, 4 runs (97 to 100 atoms): 27 to 32 s each on one H100."]}